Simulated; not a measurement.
{"formula": "Y2MgSnO6", "space_group": "R3", "property": "large polarons", "method": {"name": "r²SCAN, by Fröhlich's model and Feynman's solution of it, from the band masses, the Born charges and the vibrations at Γ", "program": "dft", "known_error": "In our tests on six simple semiconductors and halides, the electrons' coupling lay within 20% of the value that follows from measurements in five (listed by Devreese, arXiv:cond-mat/0004497) and was half of it in CuCl (whose measured phonon we took from memory), and holes, edges of d or f bands and compounds of Pb, Bi or Po weren't tested."}, "notes": ["Spin–orbit coupling is left out. Where an edge is made of the levels of Sn, other than s levels, it can change that carrier's mass severalfold, and the other values change with the mass.", "Masses are in electron masses, at the polar phonons' energy from each band edge, and α is the Fröhlich coupling. The model leaves out short-range forces, which can trap a carrier whatever its α.", "Here k is in the reciprocal vectors of the cell that is given.", "The remaining notes are on the crystal's structure and ground state.", "The gap in r²SCAN is typically 20 to 30% too narrow, by our tests."], "values": {"electron_frohlich_coupling": 1.78, "electron_polaron_binding_meV": 133, "electron_polaron_mass_m_e": 0.67, "hole_frohlich_coupling": null, "hole_polaron_binding_meV": null, "hole_polaron_mass_m_e": null, "mean_longitudinal_polar_phonon_meV": 73}, "structure": {"cell": {"a": 5.532, "c": 14.169}, "sites": [["Y", "3a", 0, 0, 0], ["Y", "3a", 0, 0, 0.5001], ["Mg", "3a", 0, 0, 0.2222], ["Sn", "3a", 0, 0, 0.7188], ["O", "9b", 0.0628, 0.3497, 0.7886], ["O", "9b", 0.0645, 0.7068, 0.2894]], "relaxed_in": "r²SCAN", "starting_structure": "a calculated one from the Alexandria database"}, "ground_state": {"method": "r²SCAN", "program": "dft", "energy_above_hull_meV_per_atom": 67, "magnetic_order": "none"}, "notes_on_the_results": {"notes": ["ε∞ is 3.80 and ε₀ is 13.1, and 1/ε∞ − 1/ε₀, as a mean over directions, is 0.186. The longitudinal polar modes that screen most lie between 54 and 83 meV.", "Electrons, at Γ: the conductivity mass is 0.48, and α uses ⟨√m⟩² = 0.48. Summed over the polar modes, α is 1.78, and with a mean phonon of 73 meV the length √(ħ/2mω) is 10.4 Å. The polaron is bound by 133 meV, and its mass is 0.67.", "Holes, at the zone-boundary point k = (0, 0.5, 1): the conductivity mass is 3.2, and α uses ⟨√m⟩² = 4.4. Summed over the polar modes, α is 5.39, and with a mean phonon of 73 meV the length √(ħ/2mω) is 3.4 Å. The polaron is bound by 428 meV, and its mass is 21. With the band's anisotropy, the coupling is taken to add to the polaron's mass as α = 5.97 would in a round band. By direction and band, the masses run from about 2.3 to 11 or more, so one mass stands for them only roughly. The polaron's mass is unsure, since at so strong a coupling it rises steeply with any error in α, and the carrier may trap itself. None of these numbers for the holes counts as a value, since in r²SCAN another valley at the zone-boundary point k = (0.5, 0, 0.5), or a flat stretch of the band, lies within 0.05 eV of their edge, and the model leaves that out."]}, "run_times": {"this_property": ["r²SCAN DFPT Γ-point phonons, permittivity and Born charges with their ground state (10 atoms, 4×4×4 k-mesh, further k-points of its own for the field's response): 14 s on 16 vCPUs (AMD EPYC).", "r²SCAN single point with band energies, 4 runs (10 atoms, 4×4×4 k-mesh): from 7 s (bands at 1 k-point) to 21 s (bands at 77 k-points) on 4 vCPUs (Intel Xeon), summing to 51 s.", "r²SCAN single point with band energies (10 atoms, 4×4×4 k-mesh, bands at 189 k-points): 6 s on 16 vCPUs (AMD EPYC).", "Together these used 8.7 vCPU-minutes."]}}